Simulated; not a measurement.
{"formula": "HgCdSe2", "space_group": "P-4m2", "property": "lattice thermal conductivity", "of": {"temperature_K": 600}, "method": {"name": "the phonons' Boltzmann equation with three-phonon, four-phonon and isotope scattering, and wave-like tunnelling between branches, on forces from r²SCAN+rVV10", "program": "The DFT code, phono3py 4.13 and FourPhonon 1.3, with our own scripts for the force constants", "known_error": "In our tests near 300 K, some in PBEsol, crystals that were too anharmonic for this method or had imaginary modes came out at 0.3 to 4 times the measured value."}, "notes": ["Hg and Cd are ordered here on sites with like surroundings, over which a real sample may mix them at random. The conductivity is the ordered model's. Scattering by disorder is left out, so the disordered alloy's may be several times lower, above all where it mixes unlike masses.", "Wavevectors q are in the reciprocal axes of the conventional cell.", "The values leave out spin–orbit coupling.", "The remaining notes are on the crystal's structure and ground state.", "With spin–orbit coupling a gap in r²SCAN+rVV10 is usually too narrow, so it needn't be nearer the real one than the gap without."], "caution": "Some of these results are doubtful; see the notes after them.", "structure": {"cell": {"a": 4.336, "c": 6.105}, "sites": [["Hg", "1a", 0, 0, 0], ["Cd", "1c", 0.5, 0.5, 0.5], ["Se", "2g", 0, 0.5, 0.2529]], "relaxed_in": "r²SCAN+rVV10", "starting_structure": "a calculated one from the Materials Project"}, "values": {"conductivity_W_per_m_K": null}, "ground_state": {"method": "r²SCAN+rVV10", "program": "dft", "energy_above_hull_meV_per_atom": 17, "magnetic_order": "none"}, "notes_on_the_results": {"notes": ["The conductivity isn't settled, since in displacements as large as thermal motion's at 600 K the cubic forces are 35.7% of the harmonic ones, and we trust force constants of the lattice at rest only up to 30%. The fitted force constants give no imaginary phonon.", "Its phonons' widths are on average 18.2% of their frequencies, counting none as over 100%, where we trust this perturbation theory only up to 8%. Without four-phonon scattering, whose calculated rates are unsure once they are so high, the mean width would be 5.9%. The solution itself came to 0.35 W/(m K), as a mean over directions. That and the figures below may be far off, and count as no values. In our tests, crystals that were too anharmonic mostly came out at 0.4 to 0.9 times their measured conductivities, but CuI at 4 times. The force constants were fitted to the forces in 128 randomly displaced supercells, without the long-range forces of Born charges, for which the crystal's gap in r²SCAN+rVV10 is too narrow.", "By direction, the solution came to 0.38 W/(m K) in the plane of a and b, and 0.29 along c.", "The heat capacity is 1.43 MJ/(m³ K). In displacements as large as classical thermal motion's, the cubic forces are 36% of the harmonic ones. The strongest bonds set that figure, which says little of a loosely held atom. Over all the modes, most of which carry little heat, the phonons' widths are on average 18.2% of their frequencies, and would be 5.9% without four-phonon scattering. Four-phonon collisions make 59% of the scattering of those that carry the heat.", "Half of the heat is carried by phonons below 43 cm⁻¹, and nine tenths below 99, in a spectrum that reaches 195 and whose widest gap runs from 118 to 142. Half is carried by free paths of over 1.8 nm, in modes that hold 3.1% of the heat capacity. Half is carried by phonons that are faster than 1.4 km/s, and half by those that live longer than 1.0 ps. These medians follow whichever modes still carry the heat, so more scattering can raise them.", "By frequency, in steps of 20 cm⁻¹ from zero, the shares of the heat are 27, 20, 16, 13, 15 and 5%, with 4% above 120. By branch, counted from the lowest at each wavevector, the first 6 carry 15, 18, 5, 12, 42 and 4%, and the other 6 together 4%.", "These are the 8 modes with the largest shares of the heat on this mesh of 3,757 wavevectors, each with its number of equivalent wavevectors, its frequency, speed and lifetime, and their joint share: branch 2 at q = (1/17, 0, 0), ×4, 7 cm⁻¹, 1.7 km/s, 34 ps, 3.1%; branch 1 at q = (1/17, 0, 0), ×4, 5 cm⁻¹, 0.98 km/s, 70 ps, 2.3%; branch 1 at q = (1/17, 0, 1/13), ×8, 7 cm⁻¹, 1.1 km/s, 28 ps, 1.8%; branch 1 at q = (1/17, 1/17, 1/13), ×8, 8 cm⁻¹, 1.4 km/s, 16 ps, 1.5%; branch 2 at q = (1/17, 0, 1/13), ×8, 8 cm⁻¹, 1.3 km/s, 16 ps, 1.4%; branch 2 at q = (1/17, 1/17, 0), ×4, 11 cm⁻¹, 1.5 km/s, 16 ps, 1.0%; branch 1 at q = (0, 0, 1/13), ×2, 7 cm⁻¹, 1.5 km/s, 24 ps, 0.9%; branch 2 at q = (0, 0, 1/13), ×2, 7 cm⁻¹, 1.5 km/s, 24 ps, 0.9%. The modes nearest Γ also stand for the longer waves that the mesh misses, so their shares, and those of the lowest frequencies, depend on the mesh. The four-phonon rates are sampled at random, so the lifetime and share of a mode that is scattered mostly that way can be far off.", "It would be 186% higher without four-phonon scattering, the same with one isotope of each element, and 1% lower by relaxation times, which treat every collision as resisting the flow. The rise without four-phonon scattering is more than those collisions' share suggests, partly since it rests on modes with little other scattering, which are sampled coarsely. Tunnelling between modes gives 38% of it, or 0.14 W/(m K), which is left out of the shares of the heat above. Our own correction for the longest sound waves, which phono3py's mesh samples poorly, gives 4% of the conductivity. In grains of 100 nm, whose walls scatter every phonon, it is 0.34 W/(m K), or 97% as much. That includes 0.14 W/(m K) of tunnelling, which was calculated again with the walls' scattering added to the modes' widths. Of the heat in those grains, tunnelling aside, half is carried below 45 cm⁻¹ and nine tenths below 100, and the lowest three branches carry 34%. With tunnelling, the conductivity within such a grain is 0.37 W/(m K) along a, 0.37 along b and 0.28 along c. Tunnelling isn't calculated again for the mean values without four-phonon scattering and with one isotope of each element, but is held at 0.14 W/(m K).", "By the fitted force constants, the lowest optical mode at Γ is 21 cm⁻¹, moving the atoms mostly perpendicular to c, with 39% of its kinetic energy on Hg, 38% on Cd and 22% on Se; and the lowest mode of the waves that double the cell, at M, is 5 cm⁻¹, moving the atoms mostly along c, with 86% of its kinetic energy on Hg and 14% on Se. Under 40 cm⁻¹ the fit can be off by tens of cm⁻¹, and can hide a weak instability. A mode can be low because its atoms are heavy, so these shares needn't show which atom is held most loosely.", "At 600 K its phonons are strongly damped. Heat then also shifts their frequencies, which is left out, and can change the value by a third or more.", "In its harmonic spectrum, by frozen waves, a mode at Γ or on the zone's boundary is too soft, beside the calculation's noise, to be sure of its frequency or that it's real.", "The remaining notes are on the crystal's structure and ground state.", "In r²SCAN+rVV10, a gap as narrow as this crystal's is often half the real one, or less."]}, "run_times": {"this_property": ["Drawing of randomly displaced supercells: 1 s on 4 vCPUs (Intel Xeon).", "r²SCAN+rVV10 single point, 132 runs: from 9 s (16 atoms, 3×3×3 k-mesh) to 64 s (32 atoms, 4×4×4 k-mesh) on 16 vCPUs (AMD EPYC), summing to 47 min.", "phono3py and FourPhonon, phonon Boltzmann transport with three-phonon scattering and randomly sampled four-phonon processes, after a fit of force constants to given forces (4 atoms, 3,757 three-phonon q-points): 2.0 min on 16 vCPUs (AMD EPYC).", "Together these used 13 vCPU-hours."]}}